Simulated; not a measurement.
{"step": "CH3CCHC(CH3)O* → CH3CCHCCH3* + O*", "face": "Al₃Sc(111)", "about": "Part of a network of reactions for the thermal atomic layer deposition of Al3Sc on itself. The slab was cut from the crystal at rev-vdW-DF2's lattice (a = 4.094 Å), and is 7.3 Å thick, with its lowest 50% of atoms held and Al and Sc outermost. In rev-vdW-DF2 it had the lowest surface energy of 9 endings of 5 low-index faces that aren't polar, each in its smallest cell, at chemical potentials midway between those of the film's equilibria with its two neighbouring solids. In rev-vdW-DF2's tests of this slab with Cl, CO and an adatom, a finer k-mesh than the energies' moved an energy of adsorption by up to 0.03 eV (2.3%), a wider cell (where the site was the same) by 0.04 eV (2.8%), and more held layers by 0.11 eV (7.6%), where the percentages are of those energies' mean size.", "method": "Plane-wave PAW DFT in our DFT code. rev-vdW-DF2 made the structures and vibrations, from starts that learned potentials proposed, and r²SCAN+rVV10, optB88-vdW and RPBE are single points on those structures. optB88-vdW is close kin to rev-vdW-DF2, so their agreement shows little, and RPBE has no dispersion, so it binds large fragments too weakly. A star marks what is adsorbed. Each fragment is alone in its cell on a clean face, where a film that grows is crowded and rough. Energies are electronic, with no zero-point energy unless they say so. The slab is Al48Sc16, with its lowest 32 atoms held, in a cell of 1.16 nm² by 25 Å, with a dipole correction. Its k-mesh is 2×2 shifted for structures and 3×3 shifted for energies, which are extrapolated from a Gaussian smearing of 0.2 eV. Each energy had a search for lower electronic states. rev-vdW-DF2's also tested for a magnet, and the other methods have spin only where it found one. Wavenumbers are with the slab held still, so by the reduced mass the stretch of a bond to one of its atoms is too low, by up to about half where that atom is much the lighter. Reactants and products are each at their lowest found, and apart, from runs that aren't among those timed here. Atoms count as bonded within 1.22 times the sum of their covalent radii plus 0.1 Å, and hollows of different stacking aren't told apart.", "search": "The learned potential PET-MAD began 18 scans and 40 guesses with the bonds half made, and refined the lowest, which it also tried at 24 other places. Another learned potential climbed from 32 copies of the lowest tops. DFT tried 4 of the lowest paths, and a lower one may exist. Moves between sites and conformers are taken to be faster than the step. One calculator jumped between all these structures, which is the likely cause of any warning on its trajectory's energy.", "known_errors": ["Against 15 barriers of small molecules on Ru, Rh, Ir and NiAl, derived from measurements (three are those of functionals that match molecular beams, one of them RPBE), the mean absolute error was 0.41 eV (46% of the mean size) in rev-vdW-DF2, 0.50 (55%) in r²SCAN+rVV10, 0.35 (39%) in optB88-vdW and 0.16 (18%) in RPBE. On average rev-vdW-DF2 put the 7 from the gas 0.56 eV (77%) too low, the 5 splittings on the surface 0.29 eV (31%) too low and the 3 recombinations 0.28 eV (22%) too high. In rev-vdW-DF2, 29 differences between them of over 0.2 eV (0.87 on average) were 58% off, and 86% had the right sign. So rev-vdW-DF2 missed our pass mark (0.2 eV and 25%, with differences under 50% off and 85% right in sign). RPBE met it. Trends between faces are barely tested. No measured case had a halogen, a precursor or a large ligand, or was on Mo or a silicide.", "A random 162 steps were searched again on PET-MAD alone, about three times as hard and from another seed. In rev-vdW-DF2 its top was over 0.1 eV lower (about 14% of a typical barrier) in 24, and that much higher in 11. Only 10 of the lower ones were converged saddles that lead to the products, and those were at most 0.5 eV lower.", "As a test of the program alone, VASP made r²SCAN+rVV10 single points on the same structures for 1099 steps of smaller fragments without spin. Its barriers differed from our DFT code's by a mean 0.004 eV (0.6% of their mean size), and by at most 0.03."], "outcome": "The top is a saddle that was converged on DFT's forces, with a negative curvature along its mode. DFT relaxations from its two sides gave the structures before and after it. Those could stop at 0.05 eV/Å, so either may be a shelf and no true minimum.", "top_above_the_reactants_eV": {"rev-vdW-DF2": 0.58, "r²SCAN+rVV10": 0.58, "optB88-vdW": 0.55, "RPBE": 0.68, "range": "0.13 eV, 22% of their mean size (0.03 eV without RPBE)"}, "reaction_energy_eV": {"rev-vdW-DF2": -1.7, "r²SCAN+rVV10": -1.81, "optB88-vdW": -1.76, "RPBE": -1.49, "range": "0.32 eV, 19% of their mean size (0.11 eV without RPBE)", "signs": "agree"}, "rates": {"about": "By transition-state theory, at kT/h over the highest in free energy of the top and the two sides, with no tunnelling, diffusion or count of equivalent paths. Where two fragments meet, a constant is per site, and is to be multiplied by both coverages. The adsorbate's atoms vibrate harmonically on a rigid slab, with imaginary modes and those under 50 cm⁻¹ raised to that, which understates the entropy of what is loosely bound.", "°C": [200, 300, 400], "forward": {"rev-vdW-DF2_zero_point_change_to_the_top_eV": -0.08, "rev-vdW-DF2_prefactor_over_the_top_at_300_°C_per_s": "6.1e+12", "log10_rate_constant_per_s": {"rev-vdW-DF2": [7.4, 8.4, 9.1], "r²SCAN+rVV10": [7.4, 8.4, 9.1], "optB88-vdW": [7.7, 8.7, 9.3], "RPBE": [6.3, 7.5, 8.4], "range": [1.4, 1.2, 0.9], "range_without_RPBE": [0.3, 0.3, 0.2]}}, "backward": {"rev-vdW-DF2_zero_point_change_to_the_top_eV": -0.02, "rev-vdW-DF2_prefactor_over_the_top_at_300_°C_per_s": "9.4e+12", "log10_rate_constant_per_s": {"rev-vdW-DF2": [-11.2, -6.9, -3.9], "r²SCAN+rVV10": [-12.3, -7.9, -4.8], "optB88-vdW": [-11.6, -7.2, -4.2], "RPBE": [-10.1, -6.0, -3.2], "range": [2.2, 1.9, 1.6], "range_without_RPBE": [1.1, 1.0, 0.9]}}}, "in_rev-vdW-DF2": {"apart": {"CH3CCHC(CH3)O*": "C to 1 Sc; H to 1 Sc; C to 2 Al and 1 Sc; O to 1 Al and 1 Sc", "CH3CCHCCH3*": "C to 1 Sc (×2); H to 1 Sc (×2); C to 2 Al and 1 Sc (×2); C to 1 Al", "O*": "O to 2 Al and 1 Sc"}, "along_the_path": {"before": {"eV_against_the_top_on_the_structures_mesh": -0.58, "parting_C8–O13_Å": 1.38, "bonded": "C to 1 Sc; H to 1 Sc; C to 2 Al and 1 Sc; O to 1 Al and 1 Sc"}, "top": {"eV_against_the_top_on_the_structures_mesh": 0.0, "parting_C8–O13_Å": 1.81, "bonded": "C to 1 Sc; H to 1 Sc; C to 2 Al and 1 Sc; C to 1 Al; O to 2 Al and 1 Sc"}, "after": {"eV_against_the_top_on_the_structures_mesh": -1.91, "parting_C8–O13_Å": 2.98, "bonded": "C to 1 Sc (×2); H to 1 Sc (×2); C to 2 Al and 1 Sc (×2); C to 1 Al; O to 2 Al and 1 Sc"}}, "at_the_top": {"bonds_to_the_slab_Å": {"C1–Sc(s)": [2.58], "H3–Sc(s)": [2.14], "C5–Al(s)": [2.18, 2.27], "C5–Sc(s)": [2.32], "C8–Al(s)": [2.08], "O13–Al(s)": [1.87, 2.04], "O13–Sc(s)": [2.09]}, "own_bonds_Å": {"C1–C5": 1.53, "C5–C6": 1.42, "C6–C8": 1.43, "C8–C9": 1.5}, "bader_charge_e": -2.86, "bader_charges_e": {"C1": -0.03, "C5": -1.02, "C6": -0.1, "C8": -0.37, "C9": 0.03, "O13": -1.4}, "work_function_eV": {"clean": 4.43, "with_it": 3.8}, "d_band_centre_of_the_bonded_atoms_when_clean_eV": 1.95, "largest_move_of_a_slab_atom_Å": 0.2, "wavenumbers_cm-1": "421i 118 133 140 169 190 212 240 250 272 333 382 438 474 495 558 762 916 940 966 974 1052 1083 1198 1226 1339 1353 1372 1388 1401 1427 1510 2714 2909 2936 2955 2971 2985 2987", "structure_Å": "C1 0.00 0.00 2.38; H2 0.51 0.83 2.89; H3 0.83 -0.60 1.93; H4 -0.44 -0.67 3.14; C5 -1.10 0.52 1.45; C6 -1.99 1.36 2.16; H7 -1.72 1.62 3.20; C8 -3.31 1.75 1.77; C9 -4.26 2.10 2.89; H10 -4.15 1.43 3.75; H11 -4.05 3.14 3.21; H12 -5.30 2.09 2.55; O13 -3.92 0.26 0.96; Sc(s) 0.25 -0.52 -0.13; Al(s) -2.52 -0.65 0.12; Al(s) -0.97 2.00 -0.14; Al(s) -4.10 1.95 -0.15; Sc(s) -5.51 -0.55 -0.12"}}, "run_times": ["a search for a fragment's poses with the learned potential PET-MAD (77 atoms): 907 s on 16 vCPUs (Intel Xeon).", "a search for a step's saddles with the learned potential PET-MAD (77 atoms): 1,235 s on 16 vCPUs (Intel Xeon).", "rev-vdW-DF2 search for a saddle and its ends in our DFT code, with the learned potential PET-MAD choosing the steps, 2 runs (77 atoms): 757 to 953 s each on 16 vCPUs (Intel Xeon).", "rev-vdW-DF2 relaxation of a slab in our DFT code (64 atoms): 17 s on 16 vCPUs (AMD EPYC).", "rev-vdW-DF2 single point on a slab in our DFT code, with a search for lower electronic states, 3 runs (64 to 77 atoms): 14 to 121 s each on 16 vCPUs (AMD EPYC).", "r²SCAN+rVV10 single point on a slab in our DFT code, with a search for lower electronic states, 2 runs (64 to 77 atoms): 59 to 113 s each on 16 vCPUs (AMD EPYC, Intel Xeon).", "optB88-vdW single point on a slab in our DFT code, with a search for lower electronic states, 2 runs (64 to 77 atoms): 23 to 59 s each on 16 vCPUs (AMD EPYC, Intel Xeon).", "RPBE single point on a slab in our DFT code, with a search for lower electronic states, 2 runs (64 to 77 atoms): 12 to 32 s each on 16 vCPUs (AMD EPYC, Intel Xeon).", "searches for saddles and their ends with a learned potential, and not DFT (77 atoms): 11 s on one shared H100.", "rev-vdW-DF2 force constants of an adsorbate by finite differences in our DFT code, 3 runs (77 atoms): 329 to 532 s each on 16 vCPUs (Intel Xeon)."]}